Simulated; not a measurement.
{"formula": "Sr2Fe2OS2F2", "space_group": "I4/mmm", "property": "orbital make-up of the electronic states", "method": {"name": "r²SCAN, with Löwdin's projections of the states", "program": "our DFT code", "known_error": "In our tests on 61 crystals, our DFT code and VASP agreed within 0.05 eV on a centre and 1 point on a share nine times in ten, but another choice of orbitals often changes a share by 10 to 60% of itself, and typically moves a centre by 0.1 eV, or by 0.3 for an early metal's d and 0.7 for a metal's p."}, "notes": ["Our DFT code projects the states on free atoms' orbitals, made orthogonal by Löwdin's method, and our own script averages over energy, so counts and shares are approximate.", "A shell's centre is the mean energy of the middle 80% of its filled states, over all its element's atoms, and its marks are the means around their 10% and 90% points. Its count includes its share of the bonds, so a formally empty shell has one too.", "What a shell has below the lowest energy that is counted, as in the 2s bands of N, O and F, is left out, so its count can be short.", "Energies are from the valence-band top, and states are counted down to −12 eV. A shell may have gaps between its marks, so its centre is a mean and needn't be a level. Weight in a distant band can pull a mark far out, and the centre too.", "The shares of the highest filled and the lowest empty state are means over any states that are degenerate with them. Those within 0.3 eV can differ, since a flatter band nearby can outweigh that state.", "The rest of the states lies in shells that aren't named, such as most elements' outer s, or in no orbital, as between the atoms. Most metals' empty p shells aren't projected on, so their neighbours' counts and shares take in part of that weight.", "The empty d shell of Sr is projected on for the shares, and not for the counts.", "The d shell of Sr is wide enough to take in part of the neighbours' states, so its weight in the filled states can be too high.", "The remaining notes are on the crystal's structure and ground state.", "r²SCAN can choose the wrong magnetic order, or give one to a crystal that really has none."], "caution": "The crystal's structure or ground state is in some doubt; see the notes after the results.", "structure": {"cell": {"a": 4.013, "c": 18.081}, "sites": [["Sr", "4e", 0, 0, 0.1708], ["Fe", "4c", 0, 0.5, 0], ["O", "2a", 0, 0, 0], ["S", "4e", 0, 0, 0.4071], ["F", "4d", 0, 0.5, 0.25]], "relaxed_in": "r²SCAN", "starting_structure": "a measured one from the Crystallography Open Database"}, "values": {"filled_shells": {"Fe 3d": {"electrons_per_atom": 6.3, "centre_eV": -3.08, "lower_mark_eV": -5.7, "upper_mark_eV": -0.5}, "O 2p": {"electrons_per_atom": 5.2, "centre_eV": -5.58, "lower_mark_eV": -7.4, "upper_mark_eV": -2.3}, "S 3p": {"electrons_per_atom": 5.2, "centre_eV": -3.25, "lower_mark_eV": -5.2, "upper_mark_eV": -1.3}, "F 2p": {"electrons_per_atom": 5.8, "centre_eV": -5.75, "lower_mark_eV": -6.3, "upper_mark_eV": -5.1}}, "shares_within_0.3_eV_of_the_valence_band_top_percent": {"Fe 3d": 89, "S 3p": 6, "Sr 4d": 1, "O 2p": 1, "the rest": 3}, "shares_within_0.3_eV_of_the_conduction_band_bottom_percent": {"Fe 3d": 87, "O 2p": 8, "S 3p": 2, "the rest": 3}, "shares_of_the_highest_filled_state_percent": {"Fe 3d": 95, "S 3p": 3, "the rest": 2}, "shares_of_the_lowest_empty_state_percent": {"Fe 3d": 83, "O 2p": 8, "S 3p": 3, "the rest": 5}}, "ground_state": {"method": "r²SCAN", "program": "our DFT code", "energy_above_hull_meV_per_atom": 23, "magnetic_order": "antiferromagnetic"}, "notes_on_the_results": {"notes": ["The remaining notes are on the crystal's structure and ground state.", "Without a U, the gap in r²SCAN of a compound with moments on an open d shell can be several times too narrow."]}, "run_times": {"this_property": ["Our DFT code, r²SCAN single point with density of states, 2 runs (36 atoms, 4×4×4 k-mesh, 294-point k-mesh for the density of states, spin-polarised): 1.8 to 1.9 min each on 16 vCPUs (AMD EPYC).", "Of these, the runs added for the analysis of the shells (methods run: r²SCAN) used 30 vCPU-minutes.", "Of these, the runs added for the analysis of the band edges (methods run: r²SCAN) used 29 vCPU-minutes.", "A calculation may also rest on runs that weren't added for it."]}}